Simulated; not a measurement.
{"formula": "CaMgTaN3", "space_group": "P2_1/m", "property": "electric field gradients and quadrupole couplings", "method": {"name": "r²SCAN", "program": "dft", "known_error": "In our tests on 74 crystals, 83 quadrupole couplings of various elements lay typically 10% from the measured ones, and within 25% four times in five, though small ones can be far off."}, "notes": ["The gradients are for atoms at rest. Vzz is the tensor's principal value of largest size. A coupling is the size of eQVzz/h, for the isotope's tabulated quadrupole moment Q (Stone, IAEA, INDC(NDS)-0833, 2021). A site's number counts its element's sites in the structure's order.", "Spin–orbit coupling is left out, which can move the gradients at and beside Ta. In our tests it moved some heavy elements' by next to nothing, and Bi's in Bi₂Se₃ by over half.", "The remaining notes are on the crystal's structure and ground state.", "The gap in r²SCAN is typically 20 to 30% too narrow, by our tests."], "caution": "Some of these results are doubtful; see the notes after them.", "values": {"sites": {"Ca": {"Vzz_1e21_V_per_m2": -3.06, "asymmetry": 0.22, "isotope": "43Ca", "quadrupole_coupling_size_MHz": 3.02, "highest_NQR_line_MHz": 0.643}, "Mg": {"Vzz_1e21_V_per_m2": 1.68, "asymmetry": 0.08, "isotope": "25Mg", "quadrupole_coupling_size_MHz": 8.1, "highest_NQR_line_MHz": 2.43}, "Ta": {"Vzz_1e21_V_per_m2": 9.04, "asymmetry": 0.65, "isotope": "181Ta", "quadrupole_coupling_size_MHz": 693, "highest_NQR_line_MHz": 142}, "N1": {"Vzz_1e21_V_per_m2": 1.21, "asymmetry": 0.3, "Vzz_axis": "at 77° to its shortest bond (to Ta)", "isotope": "14N", "quadrupole_coupling_size_MHz": 0.599, "highest_NQR_line_MHz": 0.494}, "N2": {"Vzz_1e21_V_per_m2": -1.34, "asymmetry": 0.85, "Vzz_axis": "at 74° to its shortest bond (to Ta)", "isotope": "14N", "quadrupole_coupling_size_MHz": 0.66, "highest_NQR_line_MHz": 0.635}, "N3": {"Vzz_1e21_V_per_m2": 0.64, "asymmetry": 0.79, "Vzz_axis": "at 81° to its shortest bond (to Ta)", "isotope": "14N", "quadrupole_coupling_size_MHz": 0.316, "highest_NQR_line_MHz": 0.299}}}, "structure": {"cell": {"a": 5.828, "b": 3.136, "c": 7.793, "beta": 91.17}, "sites": [["Ca", "2e", 0.0858, 0.25, 0.3279], ["Mg", "2e", 0.7343, 0.25, 0.0033], ["Ta", "2e", 0.4025, 0.25, 0.6839], ["N", "2e", 0.1356, 0.25, 0.8301], ["N", "2e", 0.4275, 0.25, 0.1758], ["N", "2e", 0.7126, 0.25, 0.4797]], "relaxed_in": "r²SCAN", "starting_structure": "a calculated one from the Alexandria database"}, "ground_state": {"method": "r²SCAN", "program": "dft", "energy_above_hull_meV_per_atom": 62, "magnetic_order": "none"}, "notes_on_the_results": {"notes": ["By Löwdin's projections, N1's p orbital along the axis of Vzz holds 1.47 electrons, and the two across it 1.50 each on average; N2's p orbital along the axis of Vzz holds 1.55 electrons, and the two across it 1.50 each on average; N3's p orbital along the axis of Vzz holds 1.43 electrons, and the two across it 1.44 each on average. These counts move charge from anions to cations, so they compare only between sites with like neighbours, and to about 0.03 electron. In our tests an imbalance of under 0.2 electron followed the gradient poorly.", "Where the asymmetry is near 1, Vzz's sign and axis say little."]}, "run_times": {"this_property": ["r²SCAN single point with electric field gradients (12 atoms, 270 k-points): 16 s on 4 vCPUs (AMD EPYC).", "r²SCAN single point (12 atoms, 270 k-points): 21 s on 4 vCPUs (AMD EPYC).", "Together these used 2.5 vCPU-minutes."]}}